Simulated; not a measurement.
{"formula": "MnAl5", "space_group": "I4/mcm", "property": "magnetocrystalline anisotropy and orbital moments", "method": {"name": "r²SCAN with spin–orbit coupling, in the projected form, by second variation, summed by tetrahedra", "program": "dft", "known_error": "On 20 ferromagnetic metals in our tests, given their measured structures and orders, it had the measured easy direction for 16 and the anisotropy constant within a factor of two for 10, but another order can reverse its sign. r²SCAN has no unique form for spins that can tilt. On 60 random magnets with small cells, in the DFT code but with smearing, older PAW data and coarser k-meshes, the spin–orbit part in its multicollinear form, which we trust less, differed from the projected form's by a median of 21%, and had the other sign for 6. In the projected form, second variation came within 10% of self-consistent runs for 56 of the 58 of those that had both."}, "notes": ["In the calculated order, spins are opposed in all of the Mn–Mn pairs at 4.46 Å and in none at 4.93 Å. The real crystal's pattern can be another.", "The anisotropy is for 0 K, and includes the dipolar energy. We haven't tested the orbital moments against measurements.", "An element's sites are numbered as they come in the structure.", "The remaining notes are on the crystal's structure and ground state.", "r²SCAN can give a metal moments that are too large, or that the real one lacks, and can choose the wrong order."], "structure": {"cell": {"a": 6.303, "c": 9.858}, "sites": [["Mn", "4a", 0, 0, 0.25], ["Al", "4c", 0, 0, 0], ["Al", "16l", 0.1601, 0.6601, 0.1445]], "relaxed_in": "r²SCAN", "starting_structure": "a calculated one from the Alexandria database"}, "values": {"anisotropy_constant_MJ_per_m3": -0.043, "anisotropy_energy_meV_per_magnetic_atom": -0.026, "easy_plane_at_right_angles_to": "c", "direction_is_clear_of_the_k_point_error": true, "orbital_moments_μB": {"spins along c": {"Mn": 0.024}, "spins along a": {"Mn": 0.021}}}, "ground_state": {"method": "r²SCAN", "program": "dft", "energy_above_hull_meV_per_atom": 89, "magnetic_order": "antiferromagnetic"}, "notes_on_the_results": {"notes": ["Spin–orbit coupling is added to the collinear state by second variation. In r²SCAN the spin moments within atomic spheres are Mn ±2.31, Al1 ±0.05 μB.", "The spins lie in the plane at right angles to c. Along c they cost 0.0264 meV per magnetic atom more, so K = −0.043 MJ/m³, to within about 0.005 from the k-points and how they are summed.", "In meV per magnetic atom, the energy along a less that along c is made of −0.0326 from spin–orbit coupling in second variation with smearing, −0.0007 from removing the smearing and +0.0069 from the dipolar fields between the atoms (without a sample's shape). Half the change in each element's spin–orbit energy is Mn −0.0295, Al −0.0034. That splits what two elements cause together equally between them, and would add up to the first part if second order were exact.", "Orbital moments are means over a site's atoms, projected on orthogonalised (Löwdin) atomic orbitals, in second variation, and positive where parallel to the atom's spin.", "The dipolar part is summed over the spin density of the run without spin–orbit coupling. It leaves out each atom's field on itself, taking an atom to be all the points that lie nearest to it. With touching spheres as the atoms, it would be +0.0057 meV per magnetic atom, in place of +0.0069.", "In its projected form, r²SCAN sees the spin density only along the direction that is being tested, so a tilt of the spins away from that direction has no exchange field.", "The finest k-mesh has 864 points. The directions' energies are summed on it by tetrahedra, which have no smearing but converge more slowly with the k-mesh. The density, the spin and orbital moments and the elements' shares have a Gaussian smearing of 0.1 eV. The PAW data and the cutoff, of 528 eV, are the defaults of the DFT code."]}, "run_times": {"this_property": ["r²SCAN single point (24 atoms, 108 k-points, spin-polarised): 14 s on 4 vCPUs (Intel Xeon).", "NumPy and SciPy, dipolar sum over the spin density: 9 s on 4 vCPUs (Intel Xeon).", "r²SCAN single point with force-theorem magnetic anisotropy, continued from the converged state (24 atoms, 108 k-points, 864-point k-mesh for the non-self-consistent bands, spin-polarised): 2.5 min on 4 vCPUs (Intel Xeon).", "Together these used 12 vCPU-minutes."]}}